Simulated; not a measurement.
{"material": "Cu(001) on Nb₂C(01−12) (anti-CdI₂ structure)", "family": "metal films on conducting carbides and nitrides", "design": {"metal": "Cu(001)", "substrate": "Nb2C(01-12)"}, "interface": "Cu(001) on Nb₂C(01−12) (anti-CdI₂ structure)", "metal_structure": "fcc", "model": "A clean film on a clean face, at 0 K. It is strained to a common cell with at least six of its atoms to a layer, and never to a smaller one or a multiple of that, even where the two lattices match, so it usually meets the face at many different sites. The work of adhesion is the work to part them, or twice the metal's surface energy if that is less. The contact angle follows from it by the Young–Dupré equation.", "method": "r²SCAN+rVV10 with PAW at 450 eV, in the DFT code. The learned potential PET-MAD searched for the face's reconstruction and the film's placing, and DFT relaxed the lowest that it found, with the ceramic's lower half held and the film's outer layers rigid. There is no dipole correction. Each material's crystal and surface energy, and an insulator's band edges, were calculated once beforehand, and aren't among this design's timed runs.", "check_against_measurements": {"summary": "The work of adhesion was compared with published wetting, mostly read at second hand (Samsonov 1980, Xiao 1996, Nicholas 1998, Frage 2002, and others). Nearly all is of liquid drops, whose works were divided by 0.78, the median ratio of the liquids' measured tensions to the calculated surface energies. Only six pairs on these crystals were scored, too few for a verdict. Changes between Ag, Cu, Co and Ni on TiN were 0.89 J/m² off, against 1.68 for predicting none. The one change of substrate was 2.7 J/m² off, against a single doubtful angle for Co on ZrN, so the least change is supported only for a change of metal. On TiN and TiC, Ag, Cu, Co and Sn came out 0.5 to 1.2 J/m² too high. Pairs that reacted in the laboratory or were disputed were left out, though some are allowed here, such as Co on TiC. The angle was not scored, and the height is unchecked. Those six are all on the rock salt structure. Two that were found later, Cu on Mo₂C and Ag on Ti₂SnC, were missed by 0.1 and 0.2 J/m². The second was calculated to wet fully, so its value is just twice silver's surface energy. The other structures are unchecked, as are films of Sb, Bi and compounds.", "properties": {"work of adhesion": {"bar": "missed, with an error in a change of 1.30 J/m² where at most 0.45 was allowed, on 4 independent changes where 8 were needed", "least_change_taken_as_resolved": "1.5 J/m²"}}}, "work_of_adhesion_J_per_m2": 3.29, "work_to_part_J_per_m2": 3.29, "work_to_part_before_sides_relax_J_per_m2": 4.35, "work_to_part_by_PET_MAD_J_per_m2": 2.67, "given_back_as_sides_relax_J_per_m2": {"film": 0.97, "ceramic": 0.09}, "contact_angle_degrees": 51, "metal_surface_energy_J_per_m2": 2.02, "ceramic_surface_energy_mean_of_both_faces_J_per_m2": 2.98, "first_layer_above_highest_ceramic_atom_angstrom": 1.74, "first_layer_to_nearest_ceramic_atom": {"Cu–Nb": {"least_angstrom": 2.45, "mean_angstrom": 2.66, "film_atoms": 15, "film_atoms_near_the_least": 13, "near_means_within_angstrom": 0.35}, "Cu–C": {"least_angstrom": 2.05, "mean_angstrom": 3.06, "film_atoms": 15, "film_atoms_near_the_least": 4, "near_means_within_angstrom": 0.35}}, "in_the_top_angstrom_of_a_cell_of_the_bare_face": "2 Nb and 1 C", "area_angstrom2": 92.0, "film_principal_strains": [-0.0065, -0.0267], "angle_as_laid_between_film_shortest_in_plane_bond_and_face_shortest_repeat_degrees": 0.0, "k_mesh": [4, 2, 1], "crystals": ["Nb₂C is indexed in P-3m1, with a = 3.127 Å, c = 4.972 Å, as DFT relaxed it. It started from the Materials Project's entry mp-2318, which PET-MAD relaxed first."], "structure_relaxed_by_PET_MAD": {"cell_angstrom": [[-0.0, 7.352, 0.0], [-12.508, 0.0, 0.0], [0.0, 0.0, 26.245]], "elements": ["Nb", "Nb", "Nb", "Nb", "C", "C", "C", "C", "Nb", "Nb", "Nb", "Nb", "Nb", "Nb", "Nb", "Nb", "C", "C", "C", "C", "Nb", "Nb", "Nb", "Nb", "Nb", "Nb", "Nb", "Nb", "C", "C", "C", "C", "Nb", "Nb", "Nb", "Nb", "Nb", "Nb", "Nb", "Nb", "C", "C", "C", "C", "Nb", "Nb", "Nb", "Nb", "Nb", "Nb", "Nb", "Nb", "C", "C", "C", "C", "Nb", "Nb", "Nb", "Nb", "Cu", "Cu", "Cu", "Cu", "Cu", "Cu", "Cu", "Cu", "Cu", "Cu", "Cu", "Cu", "Cu", "Cu", "Cu", "Cu", "Cu", "Cu", "Cu", "Cu", "Cu", "Cu", "Cu", "Cu", "Cu", "Cu", "Cu", "Cu", "Cu", "Cu", "Cu", "Cu", "Cu", "Cu", "Cu", "Cu", "Cu", "Cu", "Cu", "Cu", "Cu", "Cu", "Cu", "Cu", "Cu", "Cu", "Cu", "Cu", "Cu", "Cu", "Cu", "Cu", "Cu", "Cu", "Cu", "Cu", "Cu", "Cu", "Cu", "Cu"], "positions_angstrom": [[-7.816, 5.429, 5.5], [-4.689, 5.429, 5.5], [-1.562, 5.429, 5.5], [-10.943, 5.429, 5.5], [-9.379, 3.944, 5.636], [-6.252, 3.944, 5.636], [-3.125, 3.944, 5.636], [-12.506, 3.944, 5.636], [-7.815, 2.507, 6.082], [-4.688, 2.507, 6.082], [-1.561, 2.507, 6.082], [-10.942, 2.507, 6.082], [-9.38, 0.142, 7.195], [-6.253, 0.142, 7.195], [-3.126, 0.142, 7.195], [-12.507, 0.142, 7.195], [-7.817, 5.982, 7.532], [-4.69, 5.982, 7.532], [-1.563, 5.982, 7.532], [-10.944, 5.982, 7.532], [-9.38, 4.488, 7.851], [-6.254, 4.488, 7.851], [-3.127, 4.488, 7.851], [-12.507, 4.488, 7.851], [-7.817, 2.136, 9.018], [-4.69, 2.136, 9.018], [-1.563, 2.136, 9.018], [-10.944, 2.136, 9.018], [-9.381, 0.628, 9.327], [-6.254, 0.628, 9.327], [-3.127, 0.628, 9.327], [-0.0, 0.628, 9.327], [-7.816, 6.478, 9.658], [-4.691, 6.476, 9.647], [-1.562, 6.467, 9.668], [-10.941, 6.478, 9.645], [-9.377, 4.127, 10.816], [-6.264, 4.127, 10.821], [-3.131, 4.132, 10.858], [-12.512, 4.132, 10.85], [-7.82, 2.619, 11.143], [-4.694, 2.628, 11.153], [-1.566, 2.624, 11.158], [-10.946, 2.627, 11.147], [-9.38, 1.109, 11.477], [-6.256, 1.109, 11.479], [-3.127, 1.112, 11.45], [-12.509, 1.111, 11.453], [-7.822, 6.166, 12.735], [-4.706, 6.104, 12.686], [-1.567, 6.108, 12.865], [-10.934, 6.112, 12.672], [-9.359, 4.675, 12.994], [-6.291, 4.668, 13.003], [-3.156, 4.621, 13.085], [-12.482, 4.634, 13.07], [-7.834, 3.172, 13.229], [-4.765, 3.146, 13.249], [-1.55, 3.135, 13.247], [-10.883, 3.152, 13.24], [-16.649, 9.792, 15.567], [-14.187, 9.604, 15.563], [-11.724, 9.857, 15.525], [-9.19, 9.899, 15.416], [-19.142, 9.876, 15.439], [-15.884, 8.063, 14.09], [-14.113, 7.166, 15.422], [-12.288, 8.02, 14.11], [-9.604, 7.792, 14.336], [-18.52, 7.828, 14.324], [-16.453, 12.512, 15.124], [-14.134, 12.111, 15.453], [-11.812, 12.562, 15.084], [-9.229, 12.499, 15.005], [-18.995, 12.482, 15.013], [-17.913, 11.186, 17.102], [-15.425, 11.032, 17.202], [-12.904, 11.03, 17.217], [-10.421, 11.217, 17.076], [-7.911, 11.191, 17.064], [-17.966, 8.6, 17.16], [-15.461, 8.483, 17.208], [-12.864, 8.494, 17.196], [-10.389, 8.641, 17.139], [-7.927, 8.631, 17.121], [-17.89, 6.238, 16.967], [-15.427, 6.102, 17.165], [-12.825, 6.099, 17.161], [-10.356, 6.272, 16.94], [-7.866, 6.241, 16.91], [-16.661, 9.829, 18.965], [-14.159, 9.829, 18.965], [-11.658, 9.829, 18.965], [-9.156, 9.829, 18.965], [-19.162, 9.829, 18.965], [-16.661, 7.378, 18.965], [-14.159, 7.378, 18.965], [-11.658, 7.378, 18.965], [-9.156, 7.378, 18.965], [-19.162, 7.378, 18.965], [-16.661, 12.28, 18.965], [-14.159, 12.28, 18.965], [-11.658, 12.28, 18.965], [-9.156, 12.28, 18.965], [-19.162, 12.28, 18.965], [-17.911, 11.054, 20.745], [-15.41, 11.054, 20.745], [-12.908, 11.054, 20.745], [-10.407, 11.054, 20.745], [-7.905, 11.054, 20.745], [-17.911, 8.604, 20.745], [-15.41, 8.604, 20.745], [-12.908, 8.604, 20.745], [-10.407, 8.604, 20.745], [-7.905, 8.604, 20.745], [-17.911, 6.153, 20.745], [-15.41, 6.153, 20.745], [-12.908, 6.153, 20.745], [-10.407, 6.153, 20.745], [-7.905, 6.153, 20.745]]}, "structure_relaxed_by_DFT": {"cell_angstrom": [[-0.0, 7.352, 0.0], [-12.508, 0.0, 0.0], [0.0, 0.0, 26.245]], "elements": ["Nb", "Nb", "Nb", "Nb", "C", "C", "C", "C", "Nb", "Nb", "Nb", "Nb", "Nb", "Nb", "Nb", "Nb", "C", "C", "C", "C", "Nb", "Nb", "Nb", "Nb", "Nb", "Nb", "Nb", "Nb", "C", "C", "C", "C", "Nb", "Nb", "Nb", "Nb", "Nb", "Nb", "Nb", "Nb", "C", "C", "C", "C", "Nb", "Nb", "Nb", "Nb", "Nb", "Nb", "Nb", "Nb", "C", "C", "C", "C", "Nb", "Nb", "Nb", "Nb", "Cu", "Cu", "Cu", "Cu", "Cu", "Cu", "Cu", "Cu", "Cu", "Cu", "Cu", "Cu", "Cu", "Cu", "Cu", "Cu", "Cu", "Cu", "Cu", "Cu", "Cu", "Cu", "Cu", "Cu", "Cu", "Cu", "Cu", "Cu", "Cu", "Cu", "Cu", "Cu", "Cu", "Cu", "Cu", "Cu", "Cu", "Cu", "Cu", "Cu", "Cu", "Cu", "Cu", "Cu", "Cu", "Cu", "Cu", "Cu", "Cu", "Cu", "Cu", "Cu", "Cu", "Cu", "Cu", "Cu", "Cu", "Cu", "Cu", "Cu"], "positions_angstrom": [[-7.816, 5.429, 5.5], [-4.689, 5.429, 5.5], [-1.562, 5.429, 5.5], [-10.943, 5.429, 5.5], [-9.379, 3.944, 5.636], [-6.252, 3.944, 5.636], [-3.125, 3.944, 5.636], [-12.506, 3.944, 5.636], [-7.815, 2.507, 6.082], [-4.688, 2.507, 6.082], [-1.561, 2.507, 6.082], [-10.942, 2.507, 6.082], [-9.38, 0.142, 7.195], [-6.253, 0.142, 7.195], [-3.126, 0.142, 7.195], [-12.507, 0.142, 7.195], [-7.817, 5.982, 7.532], [-4.69, 5.982, 7.532], [-1.563, 5.982, 7.532], [-10.944, 5.982, 7.532], [-9.38, 4.488, 7.851], [-6.254, 4.488, 7.851], [-3.127, 4.488, 7.851], [-12.507, 4.488, 7.851], [-7.817, 2.136, 9.018], [-4.69, 2.136, 9.018], [-1.563, 2.136, 9.018], [-10.944, 2.136, 9.018], [-9.381, 0.628, 9.327], [-6.254, 0.628, 9.327], [-3.127, 0.628, 9.327], [0.0, 0.628, 9.327], [-7.818, 6.479, 9.65], [-4.695, 6.475, 9.638], [-1.564, 6.468, 9.653], [-10.94, 6.476, 9.635], [-9.379, 4.139, 10.796], [-6.26, 4.138, 10.801], [-3.119, 4.141, 10.847], [-12.52, 4.143, 10.838], [-7.819, 2.633, 11.12], [-4.688, 2.641, 11.128], [-1.565, 2.629, 11.136], [-10.949, 2.642, 11.122], [-9.382, 1.123, 11.472], [-6.256, 1.123, 11.471], [-3.127, 1.119, 11.44], [-12.508, 1.118, 11.441], [-7.822, 6.188, 12.697], [-4.703, 6.122, 12.629], [-1.569, 6.127, 12.831], [-10.938, 6.127, 12.621], [-9.356, 4.688, 12.948], [-6.293, 4.684, 12.957], [-3.156, 4.634, 13.048], [-12.48, 4.643, 13.031], [-7.832, 3.182, 13.195], [-4.77, 3.161, 13.216], [-1.547, 3.137, 13.23], [-10.877, 3.161, 13.207], [-16.631, 9.811, 15.506], [-14.185, 9.617, 15.515], [-11.732, 9.874, 15.466], [-9.193, 9.911, 15.341], [-19.123, 9.889, 15.364], [-15.88, 8.078, 14.036], [-14.112, 7.174, 15.342], [-12.284, 8.039, 14.054], [-9.65, 7.82, 14.281], [-18.467, 7.869, 14.256], [-16.42, 12.561, 15.041], [-14.136, 12.121, 15.4], [-11.844, 12.579, 15.011], [-9.254, 12.491, 14.942], [-18.968, 12.477, 14.951], [-17.904, 11.195, 17.008], [-15.423, 11.045, 17.128], [-12.905, 11.042, 17.14], [-10.419, 11.212, 16.989], [-7.906, 11.179, 16.966], [-17.956, 8.601, 17.069], [-15.454, 8.491, 17.127], [-12.863, 8.504, 17.115], [-10.384, 8.63, 17.043], [-7.919, 8.619, 17.021], [-17.881, 6.243, 16.88], [-15.418, 6.118, 17.091], [-12.846, 6.115, 17.088], [-10.376, 6.262, 16.859], [-7.873, 6.224, 16.835], [-16.658, 9.834, 18.862], [-14.156, 9.834, 18.862], [-11.654, 9.834, 18.862], [-9.153, 9.834, 18.862], [-19.159, 9.834, 18.862], [-16.658, 7.383, 18.862], [-14.156, 7.383, 18.862], [-11.654, 7.383, 18.862], [-9.153, 7.383, 18.862], [-19.159, 7.383, 18.862], [-16.658, 12.284, 18.862], [-14.156, 12.284, 18.862], [-11.654, 12.284, 18.862], [-9.153, 12.284, 18.862], [-19.159, 12.284, 18.862], [-17.908, 11.059, 20.643], [-15.407, 11.059, 20.643], [-12.905, 11.059, 20.643], [-10.404, 11.059, 20.643], [-7.902, 11.059, 20.643], [-17.908, 8.608, 20.643], [-15.407, 8.608, 20.643], [-12.905, 8.608, 20.643], [-10.404, 8.608, 20.643], [-7.902, 8.608, 20.643], [-17.908, 6.158, 20.643], [-15.407, 6.158, 20.643], [-12.905, 6.158, 20.643], [-10.404, 6.158, 20.643], [-7.902, 6.158, 20.643]]}, "notes_on_the_results": {"warnings": ["In every placing that PET-MAD tried, some atom left its layer, so this interface is not abrupt."]}, "run_times": ["search of a film's placings with PET-MAD (120 atoms): 114 s on 16 vCPUs (Intel Xeon).", "r²SCAN+rVV10 relaxation of a slab, 6 runs (60 to 120 atoms): 58 to 2,966 s each on 16 vCPUs (AMD EPYC, Intel Xeon)."]}